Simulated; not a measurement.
{"formula": "Ba2Pt8P", "space_group": "Amm2", "property": "orbital make-up of the electronic states", "method": {"name": "r²SCAN, with Löwdin's projections of the states", "program": "our DFT code", "known_error": "In our tests on 61 crystals, our DFT code and VASP agreed within 0.05 eV on a centre and 1 point on a share nine times in ten, but another choice of orbitals often changes a share by 10 to 60% of itself, and typically moves a centre by 0.1 eV, or by 0.3 for an early metal's d and 0.7 for a metal's p."}, "notes": ["Our DFT code projects the states on free atoms' orbitals, made orthogonal by Löwdin's method, and our own script averages over energy, so counts and shares are approximate.", "A shell's centre is the mean energy of the middle 80% of its filled states, over all its element's atoms, and its marks are the means around their 10% and 90% points. Its count includes its share of the bonds, so a formally empty shell has one too.", "Energies are from the Fermi level, and states are counted down to −12 eV, or −17 for Ba 5p and P 3p. A shell may have gaps between its marks, so its centre is a mean and needn't be a level. Weight in a distant band can pull a mark far out, and the centre too.", "Densities of states are of both spins, and are converged to about 5%, except beside narrow peaks and in dips. Those at the Fermi level are averaged over about 0.1 eV, so beside a steep edge they take in its tail.", "The rest of the states lies in shells that aren't named, such as most elements' outer s, or in no orbital, as between the atoms. Most metals' empty p shells aren't projected on, so their neighbours' counts and shares take in part of that weight.", "The empty d shell of Ba is projected on for the shares, and not for the counts.", "The d shell of Ba is wide enough to take in part of the neighbours' states, so its weight at the Fermi level can be too high.", "These states are calculated without spin–orbit coupling, which would split Ba 5p and Pt 5d."], "values": {"filled_shells": {"Ba 5p": {"electrons_per_atom": 6.0, "centre_eV": -12.65, "lower_mark_eV": -13.0, "upper_mark_eV": -10.6}, "Pt 5d": {"electrons_per_atom": 9.0, "centre_eV": -3.06, "lower_mark_eV": -5.3, "upper_mark_eV": -1.1}, "P 3p": {"electrons_per_atom": 3.5, "centre_eV": -5.51, "lower_mark_eV": -7.4, "upper_mark_eV": -1.5}}, "states_at_the_fermi_level_per_eV_per_atom": 0.38, "mean_states_per_eV_per_atom_in_ranges_from_the_fermi_level": {"−1.5 to 0 eV": 0.88, "−0.3 to 0 eV": 0.35, "0 to 0.3 eV": 0.44, "0 to 1.5 eV": 0.38}, "shares_at_the_fermi_level_percent": {"Pt 5d": 73, "Ba 5d": 6, "P 3p": 5, "the rest": 16}, "states_at_the_fermi_level_per_eV_per_atom_of_its_element": {"Ba 5d": 0.12, "Pt 5d": 0.38, "P 3p": 0.21}}, "structure": {"cell": {"a": 4.246, "b": 18.145, "c": 5.547}, "sites": [["Ba", "4d", 0, 0.1219, 0], ["Pt", "2a", 0, 0, 0.4893], ["Pt", "2b", 0.5, 0, 0.8778], ["Pt", "4d", 0, 0.2007, 0.4997], ["Pt", "4e", 0.5, 0.1092, 0.4974], ["Pt", "4e", 0.5, 0.2491, 0.7518], ["P", "2b", 0.5, 0, 0.2889]], "relaxed_in": "r²SCAN", "starting_structure": "a calculated one, made by putting other elements into a structure from the Materials Project or the Crystallography Open Database and relaxing it with the learned potential PET-OMat"}, "ground_state": {"method": "r²SCAN", "program": "our DFT code", "energy_above_hull_meV_per_atom": 0, "magnetic_order": "none"}, "notes_on_the_results": {"notes": ["Within 1.5 eV of the Fermi level the density of states, per eV and atom and averaged over about 0.1 eV, is highest (1.64) at the lower end of that range. Within 1.5 eV of the Fermi level it is lowest (0.32) at +0.70 eV."]}, "run_times": {"this_property": ["Our DFT code, r²SCAN single point with density of states, 2 runs (11 atoms, 441 k-points, 2,704-point k-mesh for the density of states): 95 s to 1.8 min each on 16 vCPUs (AMD EPYC).", "Of these, the runs added for the analysis of the shells (methods run: r²SCAN) used 25 vCPU-minutes.", "Of these, the runs added for the analysis of the Fermi level (methods run: r²SCAN) used 29 vCPU-minutes.", "A calculation may also rest on runs that weren't added for it."]}}